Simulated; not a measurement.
{"formula": "BaAu6Sb4", "space_group": "P-6", "property": "orbital make-up of the electronic states", "method": {"name": "r²SCAN, with Löwdin's projections of the states", "program": "our DFT code", "known_error": "In our tests on 61 crystals, our DFT code and VASP agreed within 0.05 eV on a centre and 1 point on a share nine times in ten, but another choice of orbitals often changes a share by 10 to 60% of itself, and typically moves a centre by 0.1 eV, or by 0.3 for an early metal's d and 0.7 for a metal's p."}, "notes": ["Our DFT code projects the states on free atoms' orbitals, made orthogonal by Löwdin's method, and our own script averages over energy, so counts and shares are approximate.", "A shell's centre is the mean energy of the middle 80% of its filled states, over all its element's atoms, and its marks are the means around their 10% and 90% points. Its count includes its share of the bonds, so a formally empty shell has one too.", "Energies are from the Fermi level, and states are counted down to −12 eV, or −17 for Ba 5p, Sb 5s and Sb 5p. A shell may have gaps between its marks, so its centre is a mean and needn't be a level. Weight in a distant band can pull a mark far out, and the centre too.", "Densities of states are of both spins, and are converged to about 5%, except beside narrow peaks and in dips. Those at the Fermi level are averaged over about 0.1 eV, so beside a steep edge they take in its tail.", "The rest of the states lies in shells that aren't named, such as most elements' outer s, or in no orbital, as between the atoms. Most metals' empty p shells aren't projected on, so their neighbours' counts and shares take in part of that weight.", "The empty d shell of Ba is projected on for the shares, and not for the counts.", "The d shell of Ba is wide enough to take in part of the neighbours' states, so its weight at the Fermi level can be too high.", "These states are calculated without spin–orbit coupling, which would split Au 5d, Ba 5p and Sb 5p."], "structure": {"cell": {"a": 8.119, "c": 4.703}, "sites": [["Ba", "1a", 0, 0, 0], ["Au", "3j", 0.5423, 0.0872, 0], ["Au", "3k", 0.0805, 0.3723, 0.5], ["Sb", "1c", "1/3", "2/3", 0], ["Sb", "3k", 0.3694, 0.3021, 0.5]], "relaxed_in": "r²SCAN", "starting_structure": "a calculated one from the Alexandria database"}, "values": {"filled_shells": {"Ba 5p": {"electrons_per_atom": 6.0, "centre_eV": -14.23, "lower_mark_eV": -14.3, "upper_mark_eV": -13.9}, "Au 5d": {"electrons_per_atom": 9.7, "centre_eV": -4.8, "lower_mark_eV": -6.1, "upper_mark_eV": -3.3}, "Sb 5s": {"electrons_per_atom": 1.8, "centre_eV": -9.59, "lower_mark_eV": -11.3, "upper_mark_eV": -2.9}, "Sb 5p": {"electrons_per_atom": 3.6, "centre_eV": -3.63, "lower_mark_eV": -6.6, "upper_mark_eV": -0.7}}, "states_at_the_fermi_level_per_eV_per_atom": 0.36, "mean_states_per_eV_per_atom_in_ranges_from_the_fermi_level": {"−1.5 to 0 eV": 0.36, "−0.3 to 0 eV": 0.34, "0 to 0.3 eV": 0.36, "0 to 1.5 eV": 0.38}, "shares_at_the_fermi_level_percent": {"Sb 5p": 55, "Au 5d": 16, "Ba 5d": 7, "Sb 5s": 4, "the rest": 18}, "states_at_the_fermi_level_per_eV_per_atom_of_its_element": {"Ba 5d": 0.28, "Au 5d": 0.11, "Sb 5s": 0.039, "Sb 5p": 0.55}}, "ground_state": {"method": "r²SCAN", "program": "our DFT code", "energy_above_hull_meV_per_atom": 75, "magnetic_order": "none"}, "notes_on_the_results": {"notes": ["Within 1.5 eV of the Fermi level the density of states, per eV and atom and averaged over about 0.1 eV, is highest (0.52) at −1.30 eV. Within 1.5 eV of the Fermi level it is lowest (0.26) at −0.95 eV."]}, "run_times": {"this_property": ["Our DFT code, r²SCAN single point with density of states, 2 runs (11 atoms, 200 k-points, 1,400-point k-mesh for the density of states): 36 to 70 s each on 16 vCPUs.", "Of these, the runs added for the analysis of the shells (methods run: r²SCAN) used 19 vCPU-minutes.", "Of these, the runs added for the analysis of the Fermi level (methods run: r²SCAN) used 9.6 vCPU-minutes.", "A calculation may also rest on runs that weren't added for it."]}}